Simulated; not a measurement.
{"material": "amorphous Ca₀.₇Be₀.₃O₁ on GaN", "family": "amorphous insulators on GaN and silicon carbide", "design": {"channel": "GaN", "host": "Ca", "guest": "Be", "share": 0.3, "nitrogen": 0}, "what": "one periodic stack of amorphous Ca₀.₇Be₀.₃O₁ and GaN(0001), with two interfaces", "formula": "Be19Ca44Ga120H18N120O72", "method": "Quenched from the melt with the learned potential PET-MAD, and partly relaxed in r²SCAN with the channel's inner planes held. The barriers use this stack's line-up, HSE06 edges for the channel, and dielectric-dependent PBE0 edges for the vibrating glass. The channel is two mirrored halves, whose backs are capped with hydrogen and face each other across a gap.", "check_against_measurements": {"summary": "Barriers for holes were compared with 18 photoemission values from three groups, mostly of simple oxides on GaN. A change of insulator within one group's values was 0.63 eV off, against 1.03 eV for predicting no change, but among the metal oxides alone it was hardly better than predicting no change. Barriers for electrons failed the same check (1.6 eV off, no better than no change), and oxynitrides, the interface's own dipole and the other properties are unchecked.", "properties": {"barrier for holes": {"bar": "missed, with an error in a change of 0.63 eV, where 0.5 was allowed and predicting no change gives 1.03", "least_change_taken_as_resolved": "0.65 eV"}}, "failed": {"barrier for electrons": "an error in a change of 1.63 eV, against a bar of 0.50 and 1.60 for predicting no change"}}, "known_limit": "Against 12 measured cases on GaN and SiC, ten of this method's conduction edges were within about 0.8 eV, as often high as low. MgO's was about 3 eV too low, and that of an oxide of Al and Ti 1.5 eV too high. So a change in the barrier for electrons between insulators was no better than predicting none.", "caveats": ["By our own rule, a cell is partly crystallised if its cations' strongest Bragg peak is over half a perfect crystal's. Glassy ones have 0.15 to 0.4 of it, and some lie between.", "The hybrid's gaps of these glasses can miss those of real films by about 2 eV either way. Silica's is 9.9 eV against a measured 8.9 (Afanas'ev and Stesmans, 2000), and MgO's barriers on GaN are 2.3 eV for holes and 0.1 for electrons, against a measured 1.2 and 2.8 (Supardan and colleagues, 2019)."], "quench_ps": 13.8, "partly_crystallised": false, "strongest_bragg_peak_of_the_cations": 0.181, "barriers_ev": {"electrons": 1.213, "holes": 1.056}, "r2scan_gap_at_one_k_point_ev": 2.156, "largest_force_left_ev_angstrom": 0.089, "structure_from_learned_potential": {"lattice_angstrom": [[9.567, 5.524, 0.0], [-9.567, 5.524, 0.0], [0.0, 0.0, 52.016]], "sites_fractional": [["Ga", 0.0065, 0.5053, 0.539], ["Ga", 0.1749, 0.8303, 0.5399], ["Ga", 0.0116, 0.0013, 0.5388], ["Ga", 0.1766, 0.3384, 0.5426], ["Ga", 0.3392, 0.6699, 0.5372], ["Ga", 0.3388, 0.1697, 0.5379], ["Ga", 0.5078, 0.4983, 0.5392], ["Ga", 0.6675, 0.8273, 0.5392], ["Ga", 0.5038, 0.9964, 0.5387], ["Ga", 0.668, 0.329, 0.5382], ["Ga", 0.836, 0.6663, 0.5388], ["Ga", 0.8413, 0.1709, 0.5384], ["N", 0.1724, 0.6674, 0.5253], ["N", 0.3386, 0.0009, 0.5274], ["N", 0.1723, 0.1718, 0.5269], ["N", 0.3416, 0.5015, 0.5275], ["N", 0.5075, 0.835, 0.5258], ["N", 0.5049, 0.333, 0.5261], ["N", 0.6702, 0.6653, 0.5261], ["N", 0.8389, 0.9987, 0.5288], ["N", 0.6708, 0.1642, 0.5263], ["N", 0.8343, 0.4978, 0.5273], ["N", 0.0067, 0.8316, 0.5273], ["N", 0.0085, 0.3366, 0.5277], ["Ga", 0.1671, 0.667, 0.4888], ["Ga", 0.3337, 0.9996, 0.4896], ["Ga", 0.1673, 0.1683, 0.4896], ["Ga", 0.3339, 0.4994, 0.4899], ["Ga", 0.5011, 0.8336, 0.4889], ["Ga", 0.5006, 0.3336, 0.4889], ["Ga", 0.6667, 0.6663, 0.4892], ["Ga", 0.8338, 0.9994, 0.49], ["Ga", 0.667, 0.1662, 0.4891], ["Ga", 0.8336, 0.4998, 0.4895], ["Ga", 0.001, 0.8328, 0.4896], ["Ga", 0.0021, 0.3344, 0.49], ["N", 0.0, 0.5, 0.4772], ["N", 0.1667, 0.8333, 0.4772], ["N", 0.0, 0.0, 0.4772], ["N", 0.1667, 0.3333, 0.4772], ["N", 0.3333, 0.6667, 0.4772], ["N", 0.3333, 0.1667, 0.4772], ["N", 0.5, 0.5, 0.4772], ["N", 0.6667, 0.8333, 0.4772], ["N", 0.5, 0.0, 0.4772], ["N", 0.6667, 0.3333, 0.4772], ["N", 0.8333, 0.6667, 0.4772], ["N", 0.8333, 0.1667, 0.4772], ["Ga", 0.0, 0.5, 0.4395], ["Ga", 0.1667, 0.8333, 0.4395], ["Ga", 0.0, 0.0, 0.4395], ["Ga", 0.1667, 0.3333, 0.4395], ["Ga", 0.3333, 0.6667, 0.4395], ["Ga", 0.3333, 0.1667, 0.4395], ["Ga", 0.5, 0.5, 0.4395], ["Ga", 0.6667, 0.8333, 0.4395], ["Ga", 0.5, 0.0, 0.4395], ["Ga", 0.6667, 0.3333, 0.4395], ["Ga", 0.8333, 0.6667, 0.4395], ["Ga", 0.8333, 0.1667, 0.4395], ["N", 0.1667, 0.6667, 0.4272], ["N", 0.3333, 1.0, 0.4272], ["N", 0.1667, 0.1667, 0.4272], ["N", 0.3333, 0.5, 0.4272], ["N", 0.5, 0.8333, 0.4272], ["N", 0.5, 0.3333, 0.4272], ["N", 0.6667, 0.6667, 0.4272], ["N", 0.8333, 1.0, 0.4272], ["N", 0.6667, 0.1667, 0.4272], ["N", 0.8333, 0.5, 0.4272], ["N", 0.0, 0.8333, 0.4272], ["N", 1.0, 0.3333, 0.4272], ["Ga", 0.1667, 0.6667, 0.3896], ["Ga", 0.3333, 1.0, 0.3896], ["Ga", 0.1667, 0.1667, 0.3896], ["Ga", 0.3333, 0.5, 0.3896], ["Ga", 0.5, 0.8333, 0.3896], ["Ga", 0.5, 0.3333, 0.3896], ["Ga", 0.6667, 0.6667, 0.3896], ["Ga", 0.8333, 1.0, 0.3896], ["Ga", 0.6667, 0.1667, 0.3896], ["Ga", 0.8333, 0.5, 0.3896], ["Ga", 0.0, 0.8333, 0.3896], ["Ga", 1.0, 0.3333, 0.3896], ["N", 0.0, 0.5, 0.3773], ["N", 0.1667, 0.8333, 0.3773], ["N", 0.0, 0.0, 0.3773], ["N", 0.1667, 0.3333, 0.3773], ["N", 0.3333, 0.6667, 0.3773], ["N", 0.3333, 0.1667, 0.3773], ["N", 0.5, 0.5, 0.3773], ["N", 0.6667, 0.8333, 0.3773], ["N", 0.5, 0.0, 0.3773], ["N", 0.6667, 0.3333, 0.3773], ["N", 0.8333, 0.6667, 0.3773], ["N", 0.8333, 0.1667, 0.3773], ["Ga", 0.0, 0.5, 0.3397], ["Ga", 0.1667, 0.8333, 0.3397], ["Ga", 0.0, 0.0, 0.3397], ["Ga", 0.1667, 0.3333, 0.3397], ["Ga", 0.3333, 0.6667, 0.3397], ["Ga", 0.3333, 0.1667, 0.3397], ["Ga", 0.5, 0.5, 0.3397], ["Ga", 0.6667, 0.8333, 0.3397], ["Ga", 0.5, 0.0, 0.3397], ["Ga", 0.6667, 0.3333, 0.3397], ["Ga", 0.8333, 0.6667, 0.3397], ["Ga", 0.8333, 0.1667, 0.3397], ["N", 0.1667, 0.6667, 0.3274], ["N", 0.3333, 1.0, 0.3274], ["N", 0.1667, 0.1667, 0.3274], ["N", 0.3333, 0.5, 0.3274], ["N", 0.5, 0.8333, 0.3274], ["N", 0.5, 0.3333, 0.3274], ["N", 0.6667, 0.6667, 0.3274], ["N", 0.8333, 1.0, 0.3274], ["N", 0.6667, 0.1667, 0.3274], ["N", 0.8333, 0.5, 0.3274], ["N", 0.0, 0.8333, 0.3274], ["N", 1.0, 0.3333, 0.3274], ["H", 0.3333, 1.0, 0.3078], ["H", 0.1667, 0.1667, 0.3078], ["H", 0.3333, 0.5, 0.3078], ["H", 0.5, 0.8333, 0.3078], ["H", 0.6667, 0.6667, 0.3078], ["H", 0.6667, 0.1667, 0.3078], ["H", 0.8333, 0.5, 0.3078], ["H", 0.0, 0.8333, 0.3078], ["H", 1.0, 0.3333, 0.3078], ["Ga", 0.9913, 0.4977, 0.9959], ["Ga", 0.174, 0.8374, 0.9971], ["Ga", 0.9926, 0.9934, 0.0084], ["Ga", 0.1669, 0.3359, 0.0064], ["Ga", 0.3248, 0.6559, 0.9979], ["Ga", 0.3308, 0.1712, 0.9982], ["Ga", 0.5096, 0.5029, 0.9998], ["Ga", 0.6621, 0.8339, 0.0007], ["Ga", 0.5049, 0.005, 0.9953], ["Ga", 0.665, 0.3316, 0.9974], ["Ga", 0.8371, 0.6684, 0.0002], ["Ga", 0.8448, 0.165, 0.9998], ["N", 0.1607, 0.6633, 0.0107], ["N", 0.3387, 0.0071, 0.0104], ["N", 0.1609, 0.1644, 0.0132], ["N", 0.3384, 0.4982, 0.0125], ["N", 0.4917, 0.8308, 0.0105], ["N", 0.4994, 0.332, 0.0119], ["N", 0.6707, 0.6707, 0.0136], ["N", 0.8282, 0.9957, 0.0146], ["N", 0.6739, 0.167, 0.0104], ["N", 0.8295, 0.4986, 0.0116], ["N", 0.0061, 0.8334, 0.0126], ["N", 0.0021, 0.3389, 0.0127], ["Ga", 0.1652, 0.6656, 0.0484], ["Ga", 0.3349, 0.0007, 0.0484], ["Ga", 0.1686, 0.167, 0.0515], ["Ga", 0.3367, 0.5027, 0.0504], ["Ga", 0.498, 0.8337, 0.0486], ["Ga", 0.5008, 0.3334, 0.0492], ["Ga", 0.6676, 0.6674, 0.0501], ["Ga", 0.8302, 0.9994, 0.0516], ["Ga", 0.6663, 0.1664, 0.0485], ["Ga", 0.8326, 0.4988, 0.049], ["Ga", 0.0011, 0.8301, 0.0506], ["Ga", 0.9983, 0.3349, 0.0504], ["N", 0.0, 0.5, 0.0622], ["N", 0.1667, 0.8333, 0.0622], ["N", 0.0, 0.0, 0.0622], ["N", 0.1667, 0.3333, 0.0622], ["N", 0.3333, 0.6667, 0.0622], ["N", 0.3333, 0.1667, 0.0622], ["N", 0.5, 0.5, 0.0622], ["N", 0.6667, 0.8333, 0.0622], ["N", 0.5, 0.0, 0.0622], ["N", 0.6667, 0.3333, 0.0622], ["N", 0.8333, 0.6667, 0.0622], ["N", 0.8333, 0.1667, 0.0622], ["Ga", 0.0, 0.5, 0.0999], ["Ga", 0.1667, 0.8333, 0.0999], ["Ga", 0.0, 0.0, 0.0999], ["Ga", 0.1667, 0.3333, 0.0999], ["Ga", 0.3333, 0.6667, 0.0999], ["Ga", 0.3333, 0.1667, 0.0999], ["Ga", 0.5, 0.5, 0.0999], ["Ga", 0.6667, 0.8333, 0.0999], ["Ga", 0.5, 0.0, 0.0999], ["Ga", 0.6667, 0.3333, 0.0999], ["Ga", 0.8333, 0.6667, 0.0999], ["Ga", 0.8333, 0.1667, 0.0999], ["N", 0.1667, 0.6667, 0.1122], ["N", 0.3333, 1.0, 0.1122], ["N", 0.1667, 0.1667, 0.1122], ["N", 0.3333, 0.5, 0.1122], ["N", 0.5, 0.8333, 0.1122], ["N", 0.5, 0.3333, 0.1122], ["N", 0.6667, 0.6667, 0.1122], ["N", 0.8333, 1.0, 0.1122], ["N", 0.6667, 0.1667, 0.1122], ["N", 0.8333, 0.5, 0.1122], ["N", 0.0, 0.8333, 0.1122], ["N", 1.0, 0.3333, 0.1122], ["Ga", 0.1667, 0.6667, 0.1498], ["Ga", 0.3333, 1.0, 0.1498], ["Ga", 0.1667, 0.1667, 0.1498], ["Ga", 0.3333, 0.5, 0.1498], ["Ga", 0.5, 0.8333, 0.1498], ["Ga", 0.5, 0.3333, 0.1498], ["Ga", 0.6667, 0.6667, 0.1498], ["Ga", 0.8333, 1.0, 0.1498], ["Ga", 0.6667, 0.1667, 0.1498], ["Ga", 0.8333, 0.5, 0.1498], ["Ga", 0.0, 0.8333, 0.1498], ["Ga", 1.0, 0.3333, 0.1498], ["N", 0.0, 0.5, 0.1621], ["N", 0.1667, 0.8333, 0.1621], ["N", 0.0, 0.0, 0.1621], ["N", 0.1667, 0.3333, 0.1621], ["N", 0.3333, 0.6667, 0.1621], ["N", 0.3333, 0.1667, 0.1621], ["N", 0.5, 0.5, 0.1621], ["N", 0.6667, 0.8333, 0.1621], ["N", 0.5, 0.0, 0.1621], ["N", 0.6667, 0.3333, 0.1621], ["N", 0.8333, 0.6667, 0.1621], ["N", 0.8333, 0.1667, 0.1621], ["Ga", 0.0, 0.5, 0.1997], ["Ga", 0.1667, 0.8333, 0.1997], ["Ga", 0.0, 0.0, 0.1997], ["Ga", 0.1667, 0.3333, 0.1997], ["Ga", 0.3333, 0.6667, 0.1997], ["Ga", 0.3333, 0.1667, 0.1997], ["Ga", 0.5, 0.5, 0.1997], ["Ga", 0.6667, 0.8333, 0.1997], ["Ga", 0.5, 0.0, 0.1997], ["Ga", 0.6667, 0.3333, 0.1997], ["Ga", 0.8333, 0.6667, 0.1997], ["Ga", 0.8333, 0.1667, 0.1997], ["N", 0.1667, 0.6667, 0.212], ["N", 0.3333, 1.0, 0.212], ["N", 0.1667, 0.1667, 0.212], ["N", 0.3333, 0.5, 0.212], ["N", 0.5, 0.8333, 0.212], ["N", 0.5, 0.3333, 0.212], ["N", 0.6667, 0.6667, 0.212], ["N", 0.8333, 1.0, 0.212], ["N", 0.6667, 0.1667, 0.212], ["N", 0.8333, 0.5, 0.212], ["N", 0.0, 0.8333, 0.212], ["N", 1.0, 0.3333, 0.212], ["H", 0.3333, 1.0, 0.2316], ["H", 0.1667, 0.1667, 0.2316], ["H", 0.3333, 0.5, 0.2316], ["H", 0.5, 0.8333, 0.2316], ["H", 0.6667, 0.6667, 0.2316], ["H", 0.6667, 0.1667, 0.2316], ["H", 0.8333, 0.5, 0.2316], ["H", 0.0, 0.8333, 0.2316], ["H", 1.0, 0.3333, 0.2316], ["Ca", 0.431, 0.0514, 0.6118], ["O", 0.6722, 0.3995, 0.6723], ["O", 0.1175, 0.4635, 0.7674], ["O", 0.0446, 0.0073, 0.574], ["Ca", 0.9128, 0.5919, 0.668], ["O", 0.9025, 0.4504, 0.6281], ["Be", 0.8804, 0.8102, 0.6838], ["O", 0.0056, 0.6239, 0.7435], ["O", 0.4793, 0.7041, 0.9145], ["O", 0.1123, 0.304, 0.7141], ["O", 0.2936, 0.2043, 0.9652], ["Ca", 0.7087, 0.0057, 0.8635], ["O", 0.6387, 0.2819, 0.5738], ["Ca", 0.966, 0.0976, 0.8206], ["Ca", 0.8574, 0.0185, 0.5948], ["O", 0.3231, 0.0637, 0.7156], ["Ca", 0.3716, 0.082, 0.7597], ["Ca", 0.5557, 0.4869, 0.6478], ["Ca", 0.756, 0.2028, 0.9468], ["Ca", 0.1236, 0.835, 0.7283], ["O", 0.176, 0.6114, 0.6122], ["Ca", 0.3821, 0.5532, 0.596], ["O", 0.5547, 0.1616, 0.7825], ["Ca", 0.0481, 0.2305, 0.7604], ["O", 0.6289, 0.0586, 0.6352], ["O", 0.1034, 0.4981, 0.6851], ["O", 0.8329, 0.6954, 0.9652], ["O", 0.7364, 0.0196, 0.8165], ["O", 0.9387, 0.4562, 0.9622], ["Ca", 0.4508, 0.1823, 0.6798], ["Be", 0.6757, 0.6641, 0.5855], ["O", 0.7576, 0.9022, 0.6329], ["Be", 0.7419, 0.7579, 0.6369], ["O", 0.7599, 0.8594, 0.8842], ["Ca", 0.0185, 0.8088, 0.5959], ["Be", 0.6906, 0.6948, 0.9647], ["O", 0.9001, 0.1499, 0.9675], ["Be", 0.0253, 0.3396, 0.6937], ["Ca", 0.352, 0.804, 0.9435], ["O", 0.4703, 0.8266, 0.7813], ["Ca", 0.3527, 0.7214, 0.8824], ["Be", 0.0401, 0.5922, 0.6241], ["O", 0.0332, 0.7197, 0.6339], ["O", 0.4911, 0.8071, 0.6142], ["Ca", 0.2307, 0.2478, 0.6231], ["O", 0.2899, 0.6022, 0.9641], ["Ca", 0.1868, 0.3999, 0.844], ["O", 0.6803, 0.8258, 0.966], ["Ca", 0.1332, 0.1038, 0.7062], ["O", 0.3431, 0.184, 0.5738], ["Ca", 0.9786, 0.1538, 0.8977], ["O", 0.2006, 0.0274, 0.6126], ["Be", 0.4542, 0.8197, 0.7516], ["O", 0.6859, 0.6452, 0.6158], ["Ca", 0.018, 0.3664, 0.5988], ["O", 0.1935, 0.8209, 0.5749], ["Ca", 0.6853, 0.8955, 0.9253], ["Ca", 0.6069, 0.7506, 0.6949], ["O", 0.9997, 0.2032, 0.8578], ["O", 0.0044, 0.184, 0.6212], ["Ca", 0.1638, 0.9352, 0.6524], ["O", 0.3505, 0.7058, 0.572], ["Be", 0.8555, 0.5876, 0.7395], ["O", 0.0139, 0.9601, 0.7384], ["Be", 0.0407, 0.9469, 0.7685], ["O", 0.2028, 0.1688, 0.6658], ["Ca", 0.7533, 0.4732, 0.6006], ["Be", 0.8622, 0.8346, 0.9008], ["Ca", 0.7313, 0.955, 0.7748], ["O", 0.8168, 0.682, 0.9083], ["O", 0.1857, 0.7015, 0.9129], ["Ca", 0.2658, 0.4072, 0.6779], ["Ca", 0.1833, 0.6998, 0.7795], ["O", 0.5977, 0.1009, 0.6863], ["Ca", 0.5342, 0.0088, 0.812], ["O", 0.1606, 0.9118, 0.7721], ["O", 0.5248, 0.0149, 0.9598], ["O", 0.5329, 0.4842, 0.575], ["O", 0.7571, 0.1082, 0.908], ["Be", 0.671, 0.156, 0.576], ["O", 0.3783, 0.9798, 0.656], ["Be", 0.6147, 0.9086, 0.6322], ["Ca", 0.1451, 0.5429, 0.7286], ["Ca", 0.7164, 0.5059, 0.9378], ["O", 0.1866, 0.8483, 0.9626], ["O", 0.48, 0.5178, 0.6904], ["O", 0.2142, 0.5724, 0.8133], ["Ca", 0.9306, 0.0768, 0.6571], ["O", 0.8219, 0.1821, 0.5743], ["Ca", 0.0293, 0.779, 0.9311], ["Be", 0.5336, 0.9974, 0.661], ["O", 0.4782, 0.8808, 0.8496], ["Be", 0.1974, 0.0723, 0.585], ["O", 0.1318, 0.3014, 0.803], ["O", 0.5585, 0.5453, 0.9658], ["Be", 0.1885, 0.6731, 0.5833], ["O", 0.8142, 0.697, 0.7243], ["O", 0.0253, 0.8251, 0.6864], ["O", 0.8268, 0.157, 0.7523], ["Be", 0.8844, 0.8578, 0.7237], ["O", 0.306, 0.7784, 0.7391], ["O", 0.9541, 0.9933, 0.7834], ["Ca", 0.7649, 0.3055, 0.7679], ["O", 0.1429, 0.3205, 0.9251], ["O", 0.0286, 0.5435, 0.5731], ["O", 0.8529, 0.9219, 0.6984], ["Be", 0.1576, 0.4459, 0.7947], ["Be", 0.5034, 0.831, 0.5847], ["O", 0.5138, 0.4042, 0.9163], ["O", 0.1974, 0.3622, 0.5774], ["Ca", 0.4407, 0.702, 0.8239], ["Ca", 0.584, 0.6088, 0.8881], ["O", 0.6378, 0.3115, 0.9624], ["Ca", 0.7593, 0.0818, 0.7128], ["O", 0.7317, 0.4396, 0.7417], ["O", 0.3438, 0.4801, 0.6374], ["O", 0.5023, 0.3104, 0.6157], ["Ca", 0.6377, 0.4828, 0.7095], ["O", 0.5148, 0.8432, 0.6687], ["Ca", 0.3302, 0.6882, 0.6446], ["O", 0.8997, 0.2223, 0.6809], ["O", 0.6382, 0.7901, 0.5748], ["O", 0.7678, 0.7121, 0.6642], ["Ca", 0.1069, 0.4974, 0.9354], ["Ca", 0.0762, 0.1331, 0.9493], ["Ca", 0.421, 0.9096, 0.7043], ["Ca", 0.3808, 0.48, 0.937], ["O", 0.8147, 0.6707, 0.574], ["O", 0.5439, 0.9985, 0.5747], ["O", 0.9796, 0.96, 0.9176], ["Ca", 0.4473, 0.2048, 0.9389], ["Be", 0.4809, 0.3174, 0.5863], ["O", 0.398, 0.5693, 0.8589], ["Ca", 0.7613, 0.2642, 0.656], ["O", 0.5746, 0.8708, 0.7307]]}, "structure_after_r2scan": {"lattice_angstrom": [[9.567, 5.524, 0.0], [-9.567, 5.524, 0.0], [0.0, 0.0, 52.016]], "sites_fractional": [["Ga", 0.0025, 0.5035, 0.5386], ["Ga", 0.1687, 0.8291, 0.5404], ["Ga", 0.0068, 0.0008, 0.5388], ["Ga", 0.1718, 0.3387, 0.5438], ["Ga", 0.334, 0.6701, 0.5379], ["Ga", 0.3346, 0.1687, 0.5386], ["Ga", 0.5025, 0.4972, 0.5395], ["Ga", 0.6661, 0.8276, 0.5399], ["Ga", 0.4991, 0.9971, 0.5382], ["Ga", 0.6652, 0.3292, 0.5391], ["Ga", 0.832, 0.6649, 0.5398], ["Ga", 0.8365, 0.169, 0.5385], ["N", 0.1691, 0.6681, 0.5254], ["N", 0.3332, 0.9998, 0.5277], ["N", 0.1692, 0.1723, 0.5275], ["N", 0.3364, 0.5017, 0.5282], ["N", 0.5043, 0.8344, 0.5266], ["N", 0.5014, 0.3316, 0.5266], ["N", 0.6665, 0.6637, 0.5266], ["N", 0.8355, 0.9986, 0.5284], ["N", 0.6669, 0.164, 0.5264], ["N", 0.8307, 0.4976, 0.5274], ["N", 0.0017, 0.8307, 0.5276], ["N", 0.0045, 0.3345, 0.5279], ["Ga", 0.1669, 0.6672, 0.4889], ["Ga", 0.3327, 0.9996, 0.4897], ["Ga", 0.167, 0.1687, 0.4899], ["Ga", 0.3331, 0.4994, 0.4902], ["Ga", 0.5008, 0.8333, 0.4893], ["Ga", 0.5004, 0.3335, 0.4893], ["Ga", 0.6665, 0.666, 0.4895], ["Ga", 0.8334, 0.9995, 0.49], ["Ga", 0.6667, 0.1665, 0.4891], ["Ga", 0.8329, 0.4999, 0.4897], ["Ga", 0.0003, 0.8325, 0.4899], ["Ga", 0.0019, 0.3339, 0.4901], ["N", 0.0, 0.5, 0.4772], ["N", 0.1667, 0.8333, 0.4772], ["N", 0.0, 0.0, 0.4772], ["N", 0.1667, 0.3333, 0.4772], ["N", 0.3333, 0.6667, 0.4772], ["N", 0.3333, 0.1667, 0.4772], ["N", 0.5, 0.5, 0.4772], ["N", 0.6667, 0.8333, 0.4772], ["N", 0.5, 0.0, 0.4772], ["N", 0.6667, 0.3333, 0.4772], ["N", 0.8333, 0.6667, 0.4772], ["N", 0.8333, 0.1667, 0.4772], ["Ga", 0.0, 0.5, 0.4395], ["Ga", 0.1667, 0.8333, 0.4395], ["Ga", 0.0, 0.0, 0.4395], ["Ga", 0.1667, 0.3333, 0.4395], ["Ga", 0.3333, 0.6667, 0.4395], ["Ga", 0.3333, 0.1667, 0.4395], ["Ga", 0.5, 0.5, 0.4395], ["Ga", 0.6667, 0.8333, 0.4395], ["Ga", 0.5, 0.0, 0.4395], ["Ga", 0.6667, 0.3333, 0.4395], ["Ga", 0.8333, 0.6667, 0.4395], ["Ga", 0.8333, 0.1667, 0.4395], ["N", 0.1667, 0.6667, 0.4272], ["N", 0.3333, 1.0, 0.4272], ["N", 0.1667, 0.1667, 0.4272], ["N", 0.3333, 0.5, 0.4272], ["N", 0.5, 0.8333, 0.4272], ["N", 0.5, 0.3333, 0.4272], ["N", 0.6667, 0.6667, 0.4272], ["N", 0.8333, 1.0, 0.4272], ["N", 0.6667, 0.1667, 0.4272], ["N", 0.8333, 0.5, 0.4272], ["N", 0.0, 0.8333, 0.4272], ["N", 1.0, 0.3333, 0.4272], ["Ga", 0.1667, 0.6667, 0.3896], ["Ga", 0.3333, 1.0, 0.3896], ["Ga", 0.1667, 0.1667, 0.3896], ["Ga", 0.3333, 0.5, 0.3896], ["Ga", 0.5, 0.8333, 0.3896], ["Ga", 0.5, 0.3333, 0.3896], ["Ga", 0.6667, 0.6667, 0.3896], ["Ga", 0.8333, 1.0, 0.3896], ["Ga", 0.6667, 0.1667, 0.3896], ["Ga", 0.8333, 0.5, 0.3896], ["Ga", 0.0, 0.8333, 0.3896], ["Ga", 1.0, 0.3333, 0.3896], ["N", 0.0, 0.5, 0.3773], ["N", 0.1667, 0.8333, 0.3773], ["N", 0.0, 0.0, 0.3773], ["N", 0.1667, 0.3333, 0.3773], ["N", 0.3333, 0.6667, 0.3773], ["N", 0.3333, 0.1667, 0.3773], ["N", 0.5, 0.5, 0.3773], ["N", 0.6667, 0.8333, 0.3773], ["N", 0.5, 0.0, 0.3773], ["N", 0.6667, 0.3333, 0.3773], ["N", 0.8333, 0.6667, 0.3773], ["N", 0.8333, 0.1667, 0.3773], ["Ga", 0.0, 0.5, 0.3397], ["Ga", 0.1667, 0.8333, 0.3397], ["Ga", 0.0, 0.0, 0.3397], ["Ga", 0.1667, 0.3333, 0.3397], ["Ga", 0.3333, 0.6667, 0.3397], ["Ga", 0.3333, 0.1667, 0.3397], ["Ga", 0.5, 0.5, 0.3397], ["Ga", 0.6667, 0.8333, 0.3397], ["Ga", 0.5, 0.0, 0.3397], ["Ga", 0.6667, 0.3333, 0.3397], ["Ga", 0.8333, 0.6667, 0.3397], ["Ga", 0.8333, 0.1667, 0.3397], ["N", 0.1667, 0.6667, 0.3274], ["N", 0.3333, 1.0, 0.3274], ["N", 0.1667, 0.1667, 0.3274], ["N", 0.3333, 0.5, 0.3274], ["N", 0.5, 0.8333, 0.3274], ["N", 0.5, 0.3333, 0.3274], ["N", 0.6667, 0.6667, 0.3274], ["N", 0.8333, 1.0, 0.3274], ["N", 0.6667, 0.1667, 0.3274], ["N", 0.8333, 0.5, 0.3274], ["N", 0.0, 0.8333, 0.3274], ["N", 1.0, 0.3333, 0.3274], ["H", 0.3333, 1.0, 0.3078], ["H", 0.1667, 0.1667, 0.3078], ["H", 0.3333, 0.5, 0.3078], ["H", 0.5, 0.8333, 0.3078], ["H", 0.6667, 0.6667, 0.3078], ["H", 0.6667, 0.1667, 0.3078], ["H", 0.8333, 0.5, 0.3078], ["H", 0.0, 0.8333, 0.3078], ["H", 1.0, 0.3333, 0.3078], ["Ga", 0.9891, 0.4968, 0.9967], ["Ga", 0.1709, 0.8387, 0.9977], ["Ga", 0.9916, 0.9944, 0.0081], ["Ga", 0.1668, 0.3361, 0.0062], ["Ga", 0.3222, 0.657, 0.9984], ["Ga", 0.3296, 0.1718, 0.9981], ["Ga", 0.5079, 0.5044, 0.9997], ["Ga", 0.6618, 0.8346, 0.0009], ["Ga", 0.505, 0.0039, 0.9956], ["Ga", 0.6615, 0.3332, 0.9973], ["Ga", 0.8353, 0.6681, 0.0004], ["Ga", 0.8433, 0.1653, 0.9999], ["N", 0.1586, 0.6644, 0.011], ["N", 0.3388, 0.0079, 0.0104], ["N", 0.1603, 0.1645, 0.0134], ["N", 0.3373, 0.4996, 0.0124], ["N", 0.4909, 0.8305, 0.0108], ["N", 0.4973, 0.3335, 0.0119], ["N", 0.6696, 0.671, 0.0136], ["N", 0.8275, 0.9968, 0.0147], ["N", 0.6726, 0.1688, 0.0101], ["N", 0.8269, 0.4981, 0.0118], ["N", 0.0034, 0.8337, 0.0128], ["N", 0.0016, 0.3386, 0.0128], ["Ga", 0.1648, 0.6658, 0.0486], ["Ga", 0.3351, 0.0011, 0.0483], ["Ga", 0.1683, 0.167, 0.0514], ["Ga", 0.3365, 0.5026, 0.0503], ["Ga", 0.4978, 0.8336, 0.0487], ["Ga", 0.5006, 0.3337, 0.0492], ["Ga", 0.6674, 0.6673, 0.0501], ["Ga", 0.8302, 0.9995, 0.0515], ["Ga", 0.6662, 0.1668, 0.0483], ["Ga", 0.832, 0.4988, 0.0491], ["Ga", 0.0007, 0.8303, 0.0506], ["Ga", 0.9984, 0.3348, 0.0503], ["N", 0.0, 0.5, 0.0622], ["N", 0.1667, 0.8333, 0.0622], ["N", 0.0, 0.0, 0.0622], ["N", 0.1667, 0.3333, 0.0622], ["N", 0.3333, 0.6667, 0.0622], ["N", 0.3333, 0.1667, 0.0622], ["N", 0.5, 0.5, 0.0622], ["N", 0.6667, 0.8333, 0.0622], ["N", 0.5, 0.0, 0.0622], ["N", 0.6667, 0.3333, 0.0622], ["N", 0.8333, 0.6667, 0.0622], ["N", 0.8333, 0.1667, 0.0622], ["Ga", 0.0, 0.5, 0.0999], ["Ga", 0.1667, 0.8333, 0.0999], ["Ga", 0.0, 0.0, 0.0999], ["Ga", 0.1667, 0.3333, 0.0999], ["Ga", 0.3333, 0.6667, 0.0999], ["Ga", 0.3333, 0.1667, 0.0999], ["Ga", 0.5, 0.5, 0.0999], ["Ga", 0.6667, 0.8333, 0.0999], ["Ga", 0.5, 0.0, 0.0999], ["Ga", 0.6667, 0.3333, 0.0999], ["Ga", 0.8333, 0.6667, 0.0999], ["Ga", 0.8333, 0.1667, 0.0999], ["N", 0.1667, 0.6667, 0.1122], ["N", 0.3333, 1.0, 0.1122], ["N", 0.1667, 0.1667, 0.1122], ["N", 0.3333, 0.5, 0.1122], ["N", 0.5, 0.8333, 0.1122], ["N", 0.5, 0.3333, 0.1122], ["N", 0.6667, 0.6667, 0.1122], ["N", 0.8333, 1.0, 0.1122], ["N", 0.6667, 0.1667, 0.1122], ["N", 0.8333, 0.5, 0.1122], ["N", 0.0, 0.8333, 0.1122], ["N", 1.0, 0.3333, 0.1122], ["Ga", 0.1667, 0.6667, 0.1498], ["Ga", 0.3333, 1.0, 0.1498], ["Ga", 0.1667, 0.1667, 0.1498], ["Ga", 0.3333, 0.5, 0.1498], ["Ga", 0.5, 0.8333, 0.1498], ["Ga", 0.5, 0.3333, 0.1498], ["Ga", 0.6667, 0.6667, 0.1498], ["Ga", 0.8333, 1.0, 0.1498], ["Ga", 0.6667, 0.1667, 0.1498], ["Ga", 0.8333, 0.5, 0.1498], ["Ga", 0.0, 0.8333, 0.1498], ["Ga", 1.0, 0.3333, 0.1498], ["N", 0.0, 0.5, 0.1621], ["N", 0.1667, 0.8333, 0.1621], ["N", 0.0, 0.0, 0.1621], ["N", 0.1667, 0.3333, 0.1621], ["N", 0.3333, 0.6667, 0.1621], ["N", 0.3333, 0.1667, 0.1621], ["N", 0.5, 0.5, 0.1621], ["N", 0.6667, 0.8333, 0.1621], ["N", 0.5, 0.0, 0.1621], ["N", 0.6667, 0.3333, 0.1621], ["N", 0.8333, 0.6667, 0.1621], ["N", 0.8333, 0.1667, 0.1621], ["Ga", 0.0, 0.5, 0.1997], ["Ga", 0.1667, 0.8333, 0.1997], ["Ga", 0.0, 0.0, 0.1997], ["Ga", 0.1667, 0.3333, 0.1997], ["Ga", 0.3333, 0.6667, 0.1997], ["Ga", 0.3333, 0.1667, 0.1997], ["Ga", 0.5, 0.5, 0.1997], ["Ga", 0.6667, 0.8333, 0.1997], ["Ga", 0.5, 0.0, 0.1997], ["Ga", 0.6667, 0.3333, 0.1997], ["Ga", 0.8333, 0.6667, 0.1997], ["Ga", 0.8333, 0.1667, 0.1997], ["N", 0.1667, 0.6667, 0.212], ["N", 0.3333, 1.0, 0.212], ["N", 0.1667, 0.1667, 0.212], ["N", 0.3333, 0.5, 0.212], ["N", 0.5, 0.8333, 0.212], ["N", 0.5, 0.3333, 0.212], ["N", 0.6667, 0.6667, 0.212], ["N", 0.8333, 1.0, 0.212], ["N", 0.6667, 0.1667, 0.212], ["N", 0.8333, 0.5, 0.212], ["N", 0.0, 0.8333, 0.212], ["N", 1.0, 0.3333, 0.212], ["H", 0.3333, 1.0, 0.2316], ["H", 0.1667, 0.1667, 0.2316], ["H", 0.3333, 0.5, 0.2316], ["H", 0.5, 0.8333, 0.2316], ["H", 0.6667, 0.6667, 0.2316], ["H", 0.6667, 0.1667, 0.2316], ["H", 0.8333, 0.5, 0.2316], ["H", 0.0, 0.8333, 0.2316], ["H", 1.0, 0.3333, 0.2316], ["Ca", 0.4152, 0.0785, 0.6135], ["O", 0.6487, 0.4227, 0.6763], ["O", 0.0989, 0.4967, 0.7706], ["O", 0.0327, 0.006, 0.5743], ["Ca", 0.8863, 0.622, 0.6703], ["O", 0.8739, 0.4631, 0.6303], ["Be", 0.8585, 0.8426, 0.6835], ["O", 0.9737, 0.6443, 0.7421], ["O", 0.4608, 0.7199, 0.9165], ["O", 0.086, 0.317, 0.7166], ["O", 0.2896, 0.2086, 0.9657], ["Ca", 0.689, 0.0265, 0.8673], ["O", 0.6441, 0.2839, 0.5744], ["Ca", 0.9429, 0.1225, 0.8228], ["Ca", 0.8505, 0.0171, 0.5946], ["O", 0.3014, 0.0835, 0.7195], ["Ca", 0.3462, 0.1121, 0.7637], ["Ca", 0.5355, 0.5049, 0.6511], ["Ca", 0.7542, 0.2173, 0.9484], ["Ca", 0.1045, 0.8617, 0.7315], ["O", 0.149, 0.6096, 0.6138], ["Ca", 0.379, 0.5637, 0.5977], ["O", 0.5276, 0.1841, 0.7868], ["Ca", 0.025, 0.2601, 0.7634], ["O", 0.6261, 0.0736, 0.64], ["O", 0.1015, 0.5199, 0.687], ["O", 0.8289, 0.6907, 0.9654], ["O", 0.7118, 0.0414, 0.8201], ["O", 0.9297, 0.4503, 0.9634], ["Ca", 0.424, 0.1977, 0.6832], ["Be", 0.6875, 0.6867, 0.5865], ["O", 0.7215, 0.9037, 0.6305], ["Be", 0.7192, 0.7684, 0.6364], ["O", 0.7475, 0.884, 0.8883], ["Ca", 0.0132, 0.8126, 0.598], ["Be", 0.6903, 0.6971, 0.9646], ["O", 0.893, 0.149, 0.9673], ["Be", 0.0109, 0.3629, 0.6957], ["Ca", 0.335, 0.8064, 0.9445], ["O", 0.4425, 0.8517, 0.7855], ["Ca", 0.333, 0.7359, 0.8841], ["Be", 0.0188, 0.5971, 0.6275], ["O", 0.032, 0.7344, 0.638], ["O", 0.4572, 0.8298, 0.6154], ["Ca", 0.2089, 0.2577, 0.6277], ["O", 0.2787, 0.6042, 0.9648], ["Ca", 0.1733, 0.421, 0.8464], ["O", 0.6858, 0.8302, 0.9665], ["Ca", 0.1012, 0.1169, 0.7067], ["O", 0.33, 0.1826, 0.5747], ["Ca", 0.9632, 0.1603, 0.899], ["O", 0.1826, 0.04, 0.6142], ["Be", 0.4307, 0.8434, 0.7557], ["O", 0.6707, 0.6507, 0.6164], ["Ca", 0.9995, 0.3678, 0.6003], ["O", 0.1778, 0.8153, 0.5756], ["Ca", 0.6609, 0.9154, 0.9295], ["Ca", 0.5803, 0.7703, 0.6998], ["O", 0.9878, 0.2254, 0.8601], ["O", 0.9815, 0.1839, 0.6242], ["Ca", 0.1501, 0.9558, 0.6546], ["O", 0.3347, 0.7052, 0.573], ["Be", 0.8238, 0.6132, 0.7417], ["O", 0.9824, 0.9741, 0.7398], ["Be", 0.0133, 0.9719, 0.77], ["O", 0.2217, 0.2026, 0.6697], ["Ca", 0.7181, 0.4675, 0.6015], ["Be", 0.8483, 0.8513, 0.9037], ["Ca", 0.7059, 0.985, 0.7777], ["O", 0.7977, 0.6963, 0.91], ["O", 0.1654, 0.706, 0.9141], ["Ca", 0.2519, 0.4264, 0.6811], ["Ca", 0.1726, 0.7295, 0.7834], ["O", 0.5772, 0.118, 0.6896], ["Ca", 0.5108, 0.0355, 0.8166], ["O", 0.134, 0.9374, 0.7745], ["O", 0.5287, 0.0054, 0.9602], ["O", 0.511, 0.4777, 0.5752], ["O", 0.7456, 0.13, 0.9095], ["Be", 0.6619, 0.1538, 0.5761], ["O", 0.3689, 0.0112, 0.6566], ["Be", 0.5934, 0.9272, 0.6298], ["Ca", 0.1178, 0.5661, 0.7312], ["Ca", 0.7036, 0.5093, 0.9367], ["O", 0.177, 0.8548, 0.9633], ["O", 0.4638, 0.5434, 0.6933], ["O", 0.1969, 0.5994, 0.817], ["Ca", 0.8479, 0.0843, 0.6569], ["O", 0.8101, 0.1718, 0.5744], ["Ca", 0.0163, 0.7869, 0.9319], ["Be", 0.5126, 0.0104, 0.6644], ["O", 0.4588, 0.9034, 0.8537], ["Be", 0.1814, 0.0825, 0.5864], ["O", 0.1064, 0.3288, 0.8058], ["O", 0.5533, 0.5506, 0.9656], ["Be", 0.1654, 0.6642, 0.5841], ["O", 0.7752, 0.7133, 0.7256], ["O", 0.0033, 0.861, 0.6884], ["O", 0.8027, 0.1904, 0.7562], ["Be", 0.8556, 0.8736, 0.7244], ["O", 0.2826, 0.7969, 0.7429], ["O", 0.9326, 0.0268, 0.7846], ["Ca", 0.7353, 0.3325, 0.7727], ["O", 0.1362, 0.3292, 0.9256], ["O", 0.023, 0.5355, 0.5725], ["O", 0.8231, 0.9439, 0.6992], ["Be", 0.1358, 0.475, 0.798], ["Be", 0.4473, 0.8462, 0.5866], ["O", 0.5008, 0.4155, 0.9159], ["O", 0.1871, 0.3617, 0.5792], ["Ca", 0.4246, 0.7296, 0.8265], ["Ca", 0.5739, 0.6353, 0.8896], ["O", 0.6243, 0.3128, 0.9624], ["Ca", 0.7431, 0.1125, 0.7167], ["O", 0.6992, 0.4709, 0.7486], ["O", 0.3289, 0.4972, 0.6396], ["O", 0.4758, 0.3205, 0.6167], ["Ca", 0.6015, 0.4913, 0.7143], ["O", 0.4752, 0.8525, 0.6741], ["Ca", 0.2998, 0.6972, 0.6475], ["O", 0.8771, 0.2524, 0.6837], ["O", 0.6595, 0.8012, 0.5752], ["O", 0.7539, 0.7383, 0.6638], ["Ca", 0.0954, 0.5019, 0.9356], ["Ca", 0.0735, 0.1408, 0.9492], ["Ca", 0.4024, 0.932, 0.7089], ["Ca", 0.3722, 0.4925, 0.9375], ["O", 0.8106, 0.666, 0.5754], ["O", 0.5228, 0.0023, 0.575], ["O", 0.9783, 0.9715, 0.9185], ["Ca", 0.4371, 0.2175, 0.9372], ["Be", 0.443, 0.3267, 0.5879], ["O", 0.3874, 0.5926, 0.8606], ["Ca", 0.7325, 0.2897, 0.6602], ["O", 0.5558, 0.8976, 0.7358]]}, "definitions": "The barrier for holes is the channel's valence edge less the insulator's, and that for electrons is the insulator's conduction edge less the channel's. By our own rule, the glass's valence edge passes over one filled level for every 20 anions, which in oxides usually puts it 0.2 to 0.7 eV under the highest, and with nitrogen can put it further. Its conduction edge passes over up to as many empty levels that are spread over fewer than ten atoms.", "run_times": ["r²SCAN and HSE06 on the channel's crystal (4 atoms): 11 s on 16 vCPUs (Intel Xeon).", "melt, quench and vibrations of the glass with PET-MAD, 6 runs (120 atoms): 2,843 to 2,996 s each on 4 vCPUs (AMD EPYC).", "r²SCAN relaxation of the glass in the DFT code, 6 runs (120 atoms): 212 to 1,113 s each on 16 vCPUs (AMD EPYC, Intel Xeon).", "levels of the glass in the DFT code, once with HSE06 and twice with dielectric-dependent PBE0, 6 runs (120 atoms): 263 to 553 s each on 16 vCPUs (AMD EPYC, Intel Xeon).", "melt and quench of the insulator on the channel with PET-MAD, 10 runs (303 atoms): 1,235 to 3,299 s each on 16 vCPUs (AMD EPYC).", "r²SCAN relaxation of the stack in the DFT code, 10 runs (393 atoms): 587 to 1,064 s each on 16 vCPUs (AMD EPYC, Intel Xeon)."]}